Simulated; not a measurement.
{"formula": "LiNbO3", "space_group": "R3c", "property": "point defect", "of": {"defect": "Ta on Li's site"}, "method": {"name": "HSE06 supercell at one k-point, with the atoms relaxed from where r²SCAN left them after a search in PBEsol, and corrected for its size, with r²SCAN's changes of energy in a larger supercell of 190 atoms", "program": "VASP 6.6.1, with our DFT code for the band gap and the permittivities, and pydefect 0.10.1 for the correction", "known_error": "Twelve levels of V to Ni in five semiconductors, none an oxide or halide, lay 0.2 eV too near the valence band on average and up to 0.75; those tests had no larger supercell, no relaxation in the hybrid and no 4d or 5d guest. This method failed a later check on impurities of many sorts, though it would have passed without the cases in Ge. It missed 11 of 52 measured levels, and we allowed at most a fifth. With each missed one put at a band edge, it was off by 17% of the gap on average, and a guess of mid-gap by 24%. That leaves out 54 more, which it hadn't settled or hadn't been run for. Of the 33 in hosts other than Ge it missed 2, and was off by 9%, against that guess's 24%."}, "notes": ["Charges from +4 to +2 were calculated, in a supercell of 80 atoms whose images lie 10.3 Å apart. There, at one mean-value k-point, away from Γ, VASP relaxed twelve defect structures with PBEsol, and then, with r²SCAN, the best at each charge that the defect held. A relaxation stops, often at its first step in the second functional, once it is predicted to gain under 4 meV more in the first or 8 meV in the second, and that gain is counted. One that runs out of steps may have up to 50 meV left. The size correction (after Kumagai and Oba) uses a static permittivity of 24 to 39 by axis.", "Where Ta has a partly filled d or f shell, its levels are less sure, since its starting structures and spins come from semilocal functionals, and a hybrid too can misplace such a shell.", "Each charge's spin was chosen at a k-point that splits degenerate levels, and in PBEsol unless another came close there, so a higher one may be the true one. Only the nearest neighbours are listed, so longer bonds may be left out.", "In such a compound of Nb, HSE06's gap may be too wide as well as too narrow, and the levels' depths err with it.", "Spin–orbit coupling is left out, though it is strong in the 5d shell of Ta, so any level or spin that involves that shell is less sure.", "The remaining notes are on the crystal's structure and ground state.", "In a wide-gap oxide of Ti, V, Nb, Ta, Mo or W, the gap in r²SCAN is typically 0 to 15% below the measured edge of absorption, by our tests."], "caution": "Some of these results are doubtful; see the notes after them.", "values": {"host_band_gap_eV": 5.12, "stable_charges": null, "transition_levels": [{"charges": "+4/+3", "above_valence_band_eV": 4.07, "below_conduction_band_eV": 1.05}, {"charges": "+3/+2", "above_valence_band_eV": null, "below_conduction_band_eV": null}, {"charges": "+2/+1", "above_valence_band_eV": null, "below_conduction_band_eV": null}, {"charges": "+1/0", "above_valence_band_eV": null, "below_conduction_band_eV": null}], "capture_of_a_carrier": {"charge_before": 3, "captures": "hole", "zero_phonon_line_eV": 4.07, "relaxation_energy_eV": 0.64, "mean_phonon_energy_meV": 93, "huang_rhys_factor": 6.9, "classical_barrier_to_nonradiative_capture_eV": 4.57, "emission_peak_if_radiative_eV": 3.43, "emission_width_at_300_K_eV": 0.59}}, "structure": {"cell": {"a": 5.137, "c": 13.885}, "sites": [["Li", "6a", 0, 0, 0], ["Nb", "6a", 0, 0, 0.2178], ["O", "18b", 0.0448, 0.3436, 0.2808]], "relaxed_in": "r²SCAN", "starting_structure": "a measured one from the Crystallography Open Database"}, "ground_state": {"method": "r²SCAN", "program": "our DFT code", "energy_above_hull_meV_per_atom": 0, "magnetic_order": "none"}, "notes_on_the_results": {"notes": ["VASP then relaxed the perfect cell and three of the defect's structures in HSE06, on the same lattice. The perfect cell's atoms moved by up to 0.03 Å, which gained 0.18 eV, and the defect's structures were given the same moves beforehand. The valence-band top is the perfect cell's highest level, moved by r²SCAN's step from its k-point to the true top. The gap of 5.12 eV is HSE06's by our DFT code on r²SCAN's structure, plus the 0.09 eV by which relaxing widened it at the cell's k-point.", "With r²SCAN, VASP also relaxed the states that are stable or nearly so in a larger supercell, of 190 atoms whose images lie 13.7 Å apart, and corrected them likewise. That changed their energies by +0.06 eV at +4 and +0.06 eV at +3. HSE06 wasn't run in that cell, and its energies at those charges are given the same changes.", "As the Fermi level rises through the gap, the defect's charge seems to go from +4 to +3, then +2, then +1, then 0. (+4/+3) lies 4.07 eV above the valence-band top and 1.05 eV below the conduction-band bottom. (+3/+2) isn't settled: at a charge of +2, a further electron may well be held like the one before it, but this method can't show by how much. (+2/+1) isn't settled: at a charge of +2, a further electron may well be held like the one before it, but this method can't show by how much. (+1/0) isn't settled: at a charge of +1, a further electron may well be held like the one before it, but this method can't show by how much. It isn't known whether the defect can turn negative.", "Counting from the valence-band top, the study from r²SCAN's energies, in HSE06's gap of 5.03 eV on r²SCAN's structure, has (+4/+3) at 4.10 eV; (+3/+2) not settled; (+2/+1) not settled; (+1/0) not settled. That study's energy at a charge of +3 isn't plain r²SCAN's, whose self-interaction tends to spread a carrier. The trapped electron's energy is taken from its orbital, as calculated in the same structure without that carrier. Not all of that study's levels are settled.", "At a charge of +4, it has 6 O at 1.92 to 2.07 Å, where Li had 6 O at 2.07 to 2.25 Å. At a charge of +3, with one unpaired electron and 57% of the atoms' spin on one Nb, it has 6 O at 1.92 to 2.08 Å, where Li had 6 O at 2.07 to 2.25 Å.", "The defect's own relaxation in HSE06 gained 0.05 eV at +4 and 0.10 eV at +3. With self-interaction taken out, the study in r²SCAN traps an electron 0.93 eV from the conduction-band bottom, at a charge of +3. Methods can differ by half an eV or more on such a carrier, even on one structure.", "At a charge of +3 the defect can capture a hole from the valence-band top, which frees 4.07 eV. The atoms then move, by 1.4 amu^½ Å in mass-weighted distance, and give 0.64 eV to phonons, so the emission peaks at 3.43 eV. Of that relaxation, 0.24 eV is the correction for the cell's size, mostly for the ions' polarisation beyond it. The motion and its forces are only those within the cell. By the forces that set off that motion, the phonons' mean energy is 93 meV, and so the Huang–Rhys factor is 6.9. That makes the band 0.58 eV wide at half its height in the cold, and 0.59 eV at 300 K. The two states' parabolas cross 4.6 eV up, which is the classical barrier to capture without light. Any error in HSE06's gap passes into these energies. Stiff modes rule the phonons' mean energy, so the Huang–Rhys factor is a lower bound. This isn't the light of a transition within Ta's own d or f shells, which wasn't calculated. In our one test, HSE06 put the emission of C in GaN 0.6 eV too low.", "This defect has no settled list of stable charges in HSE06 or DD-RSH-CAM, so the functionals aren't compared on those, or on whether it has donor or acceptor levels. The one level that can be compared is (+4/+3): r²SCAN, HSE06 and DD-RSH-CAM put it 82%, 79% and 75% of the way up their gaps, and differ by 7% of the gap. Levels that aren't settled in r²SCAN, HSE06 or DD-RSH-CAM are left out of this comparison, and the functionals may differ more on those. These results aren't independent: each hybrid starts from r²SCAN's structures and spins and tries no other charge, and r²SCAN takes HSE06's band edges.", "Across a series of dopants on Li's site in this crystal, r²SCAN, HSE06 and DD-RSH-CAM mostly agree on the trend of the levels that all three give as values. Among 10 dopants, 13 pairs of those levels have the same charges and lie at least 5% of the gap apart in some functional, and all three put 11 of these pairs in the same order. That leaves out any level that one of them doesn't settle, on which they may agree less. On whether a dopant can turn positive, negative, both or neither anywhere in the gap, they agree for 7 of the 7 whose stable charges all three give."]}, "run_times": {"this_property": ["Our DFT code, r²SCAN single point (10 atoms, 108 k-points): 6 s on 4 vCPUs (AMD EPYC).", "Our DFT code, HSE06 single point with band energies (10 atoms, 4×4×4 k-mesh, bands at 5 k-points): 23 s on 16 vCPUs (AMD EPYC).", "Our DFT code, r²SCAN single point with band energies (10 atoms, 6×6×6 k-mesh, bands at 4 k-points): 8 s on 4 vCPUs (AMD EPYC).", "Our DFT code, r²SCAN DFPT Γ-point phonons, permittivity and Born charges with their ground state (10 atoms, 108 k-points, further k-points of its own for the field's response): 26 s on 4 vCPUs (AMD EPYC 9R45).", "pydefect, finite-size charge corrections, 30 runs: 2 to 5 s each on 4 vCPUs, summing to 77 s.", "Its runs, timed or not, include those on the perfect crystal, and the semilocal search for the defect's structures."]}}